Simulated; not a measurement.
{"material": "amorphous Ti₀.₇Mg₀.₃O₁.₇ on In₂AsP", "family": "amorphous insulators on silicon, germanium and other cubic channels", "design": {"channel": "In2AsP", "host": "Ti", "guest": "Mg", "share": 0.3, "nitrogen": 0}, "what": "band alignment of amorphous Ti₀.₇Mg₀.₃O₁.₇ and In₂AsP(001), as the mean of 10 stacks", "method": "A stack is periodic, with two abrupt interfaces on In₂AsP(001), and has no native oxide, interlayer or hydrogen. No fixed charge is added. Both of the channel's faces end in In. The insulator has just enough extra anions to take the electrons of the faces' cut bonds. The channel is an unstrained, ordered cell of eight atoms, and not a random alloy. The insulator was melted and quenched between the faces by the learned potential PET-MAD, with every mass set to 25 u, under restraints that keep the channel whole, its back bonds free of anions, the anions apart and the film unpolarised. Then r²SCAN relaxed it for up to about eight steps at one k-point, with the channel's inner planes held, and lined up the two sides by the potentials at their atoms. The insulator's edges are medians over 6 cells of the glass alone, which PET-MAD quenched and r²SCAN relaxed. They are from PBE0 with 1/ε∞ of exact exchange, in one snapshot of PET-MAD's zero-point and 300 K vibrations. The channel's edges are HSE06's at r²SCAN's lattice, with the valence edge raised as spin–orbit coupling raises r²SCAN's. The code is our DFT code, but for the channel's lattice and spin–orbit shift and the glass's ε∞, which are VASP's. VASP is version 6.6.1, in our patched build r9 for the channel, and our patched build r10 for the permittivity. Stacks and cells of the glass are tested by their structures, with limits of our own, and those that fail are left out of the means. A stack fails if no chain of bonds leads through its insulator, if it holds a molecule of N₂, or if it partly crystallised. A cell of the glass fails for either of the last two reasons, and also counts as partly crystallised if neighbouring cations' bond-order vectors q₆ overlap by over 0.5 on average. One with a bond between two anions is also run in r²SCAN on 2×2×2 k-points, and fails unless it has a gap of at least 0.5 eV there. Any that fail several tests are counted under only one. The method's own check against measurements was made without these tests. In 5 of the 6 cells of the glass that count, the conduction edge passes over a different number of empty levels in the snapshot than at rest, so its shift with the vibrations is partly a change of level. PET-MAD gives forces in two ways, as the gradient of its energy and by a quicker direct prediction, which needn't agree with it. The glass alone was quenched with the gradient. The stacks, and the glasses in the method's own check against measurements, were quenched with the direct forces. On average, the middles of the stacks' films are 89% as dense as the glass. The optical permittivity is from r²SCAN in VASP.", "check_against_measurements": {"summary": "This method failed its check, against internal photoemission from one group on 12 channels and photoemission from seven groups on silicon. Between channels, a change in the insulator's conduction edge over the channel's valence edge was 0.68 eV off (root mean square), where 0.5 was allowed and predicting no change gives 0.70. A change of insulator was 0.69 eV off for electrons, against 0.64, and 0.87 for holes, against 0.92. Without silica, both were about twice as far off as predicting no change. Against internal photoemission, the conduction edges of insulators other than silica lay 0.5 eV too low on silicon, on average, and 0.5 eV too high on germanium. Barriers for holes were 0.7 eV too high on average, and Al₂O₃'s and HfO₂'s on silicon 0.9 to 2.3 eV too high. Nine of the alloy channels weren't compared, SiGe among them. The channel's gap, which the barrier for electrons subtracts, is unchecked, as are the density, the permittivity and the bonds.", "properties": {}}, "caveats": ["The potential feels no long-range field, and it sets where the ions near the interface end up, and so the interface's dipole. Melting eight pairs again in r²SCAN moved their mean barriers by up to 0.7 eV, and the standard errors leave that out.", "A stack has a gap if r²SCAN gives it over 0.3 eV at its one k-point. The others are averaged in, and the mean is unsound if they are the majority.", "By our own rule, a cell is partly crystallised if its cations' strongest Bragg peak is over half a perfect crystal's. Glassy ones have 0.15 to 0.4 of it, and some lie between.", "The hybrid's gaps of these glasses can miss those of real films by about 2 eV either way. Silica's is 9.9 eV against a measured 8.9 (Afanas'ev and Stesmans, 2000)."], "percent_of_stacks_with_a_gap": 100.0, "channel_gap_ev": 0.743, "values": {"electron_barrier_ev": 1.973, "hole_barrier_ev": 2.278, "insulator_gap_ev": 4.994, "density_g_cm3": 3.322, "optical_permittivity": 4.204}, "standard_errors_of_sampling": {"electron_barrier_ev": 0.062, "hole_barrier_ev": 0.082, "insulator_gap_ev": 0.096, "density_g_cm3": 0.038, "optical_permittivity": 0.077}, "standard_deviation_between_stacks_ev": 0.139, "with_the_glass_edges_from": {"r2scan": {"electron_barrier_ev": 1.162, "hole_barrier_ev": 1.498}, "hse06": {"electron_barrier_ev": 1.706, "hole_barrier_ev": 2.168}, "dielectric_dependent_pbe0_at_rest": {"electron_barrier_ev": 2.029, "hole_barrier_ev": 2.51}}, "tests_of_the_structures": {"stacks": {"calculated": 10, "passed": 10}, "cells_of_the_glass": {"calculated": 6, "passed": 6}}, "definitions": "The barrier for holes is the channel's valence edge less the insulator's, and that for electrons is the insulator's conduction edge less the channel's. By our own rule, the glass's valence edge passes over one filled level for every 20 anions, which in oxides usually puts it 0.2 to 0.7 eV under the highest, and with nitrogen can put it further. Its conduction edge passes over up to as many empty levels that are spread over fewer than ten atoms.", "run_times": ["r²SCAN and HSE06 on the channel's crystal in our DFT code (8 atoms): 118 s on 16 vCPUs (AMD EPYC).", "melt and quench of the insulator on the channel with PET-MAD, 10 runs (254 atoms): 602 to 1,450 s each on 16 vCPUs (AMD EPYC, Intel Xeon).", "r²SCAN relaxation of the stack in our DFT code, 10 runs (254 atoms): 423 to 854 s each on 16 vCPUs (AMD EPYC, Intel Xeon).", "melt, quench and vibrations of the glass with PET-MAD, on its energy's gradient, 6 runs (108 atoms): 3,245 to 3,509 s each on 4 vCPUs (AMD EPYC).", "r²SCAN relaxation of the glass in our DFT code, 6 runs (108 atoms): 197 to 455 s each on 16 vCPUs (AMD EPYC).", "levels of the glass in our DFT code, once with HSE06 and twice with dielectric-dependent PBE0, 6 runs (108 atoms): 265 to 633 s each on 16 vCPUs (AMD EPYC, Intel Xeon)."]}